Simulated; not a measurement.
{"formula": "FeOCl", "space_group": "Pmmn", "property": "band gap", "method": {"name": "HSE06, without phonons or spin–orbit coupling", "program": "dft", "known_error": "In our tests on 44 magnetic insulators of 3d metals, HSE06 missed the measured gap, mostly an edge of absorption, by 0.7 eV on average, and was usually too wide."}, "notes": ["Whether the gap is direct is judged in the zone of the magnetic cell, which is twice as large as the crystal's primitive cell and folds its bands.", "Excitations within a partly filled d shell can absorb light far below this gap.", "The remaining notes are on the crystal's structure and ground state.", "r²SCAN+U+rVV10 can choose the wrong magnetic order, or give one to a crystal that really has none."], "caution": "The crystal's structure or ground state is in some doubt; see the notes after the results.", "values": {"band_gap_eV": 2.93, "gap_type": "indirect, but nearly direct", "least_direct_gap_eV": 2.94, "sizes_of_the_largest_moments_within_atomic_spheres_μB": {"Fe": 3.94, "Cl": 0.18, "O": 0.18}}, "measured": ["Measured: band gap 1.9 eV."], "structure": {"origin_choice": 2, "cell": {"a": 3.297, "b": 3.779, "c": 7.9}, "sites": [["Fe", "2a", 0.25, 0.25, 0.1155], ["O", "2b", 0.25, 0.75, 0.048], ["Cl", "2b", 0.25, 0.75, 0.668]], "relaxed_in": "r²SCAN+U+rVV10 (U = 2.5 eV on Fe)", "starting_structure": "a measured one from the Crystallography Open Database"}, "ground_state": {"method": "r²SCAN+U+rVV10", "program": "dft", "energy_above_hull_meV_per_atom": 1, "band_gap_eV": 2.14, "magnetic_order": "antiferromagnetic"}, "notes_on_the_results": {"notes": ["The remaining notes are on the crystal's structure and ground state.", "In its magnetic order, a distortion strains the crystal by up to 0.3%, which is averaged out in the structure that is given."]}, "run_times": {"this_property": ["HSE06 single point with band energies (12 atoms, 32 k-points, bands at 3 k-points, spin-polarised): 31 s on 16 vCPUs (AMD EPYC)."]}}